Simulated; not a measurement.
{"formula": "C4H8Cl3MnN", "space_group": "Cmc2_1", "property": "electric field gradients and quadrupole couplings", "method": {"name": "r²SCAN+rVV10", "program": "dft", "known_error": "In our tests on 74 crystals, none a known magnet or with a U, 83 quadrupole couplings lay typically 10% from the measured ones, but small ones can be far off, and in four salts with nearly degenerate d orbitals Fe's Mössbauer splittings were mostly 1.6 to 3 times too large."}, "notes": ["The gradients are for atoms at rest. Vzz is the tensor's principal value of largest size. A coupling is the size of eQVzz/h, for the isotope's tabulated quadrupole moment Q (Stone, IAEA, INDC(NDS)-0833, 2021). A site's number counts its element's sites in the structure's order.", "The gradients are those of the magnetic state, whose order, uneven filling of the orbitals or slight distortion can give a site a gradient or an asymmetry that the structure's symmetry forbids. Where it makes a site's atoms differ, the largest is given. An NQR line leaves out the hyperfine field of that order, which would split it.", "Our tests had no ²H, and no ¹⁴N in a molecule. Where water or a CH₃, NH₃ or NH₄ group turns, a measured coupling is an average, and can be far smaller.", "The remaining notes are on the crystal's structure and ground state.", "Without a U, the gap in r²SCAN+rVV10 of a compound with moments on an open d shell can be several times too narrow.", "r²SCAN+rVV10 can choose the wrong magnetic order, or give one to a crystal that really has none."], "caution": "Some of these results are doubtful; see the notes after them.", "structure": {"cell": {"a": 7.175, "b": 17.257, "c": 6.404}, "sites": [["N", "4a", 0, 0.1222, -0.0084], ["H", "4a", 0, 0.2449, 0.4052], ["H", "4a", 0, 0.3175, 0.0511], ["H", "8b", 0.1232, 0.1039, 0.2892], ["H", "8b", 0.1139, 0.0912, 0.9432], ["H", "8b", 0.1237, 0.2065, 0.7907], ["Mn", "4a", 0, 0.4981, 0.8763], ["C", "4a", 0, 0.1321, 0.2258], ["C", "4a", 0, 0.2015, 0.8894], ["C", "4a", 0, 0.2178, 0.2527], ["C", "4a", 0, 0.2553, 0.0715], ["Cl", "4a", 0, 0.3841, 0.6212], ["Cl", "8b", 0.2398, 0.4479, 0.1317]], "relaxed_in": "r²SCAN+rVV10", "starting_structure": "a measured one from the Crystallography Open Database"}, "values": {"sites": {"N": {"Vzz_1e21_V_per_m2": 1.84, "asymmetry": 0.74, "isotope": "14N", "quadrupole_coupling_size_MHz": 0.911, "highest_NQR_line_MHz": 0.853}, "H1": {"Vzz_1e21_V_per_m2": 2.88, "asymmetry": 0.04, "isotope": "2H", "quadrupole_coupling_size_MHz": 0.199, "highest_NQR_line_MHz": 0.151}, "H2": {"Vzz_1e21_V_per_m2": 2.89, "asymmetry": 0.05, "isotope": "2H", "quadrupole_coupling_size_MHz": 0.2, "highest_NQR_line_MHz": 0.152}, "H3": {"Vzz_1e21_V_per_m2": 2.68, "asymmetry": 0.08, "isotope": "2H", "quadrupole_coupling_size_MHz": 0.185, "highest_NQR_line_MHz": 0.143}, "H4": {"Vzz_1e21_V_per_m2": 3.06, "asymmetry": 0.01, "isotope": "2H", "quadrupole_coupling_size_MHz": 0.211, "highest_NQR_line_MHz": 0.159}, "H5": {"Vzz_1e21_V_per_m2": 2.65, "asymmetry": 0.07, "isotope": "2H", "quadrupole_coupling_size_MHz": 0.183, "highest_NQR_line_MHz": 0.14}, "Mn": {"Vzz_1e21_V_per_m2": -1.11, "asymmetry": 0.93, "isotope": "55Mn", "quadrupole_coupling_size_MHz": 8.83, "highest_NQR_line_MHz": 2.36}, "C1": {"Vzz_1e21_V_per_m2": 4.51, "asymmetry": 0.19}, "C2": {"Vzz_1e21_V_per_m2": 4.31, "asymmetry": 0.11}, "C3": {"Vzz_1e21_V_per_m2": 2.51, "asymmetry": 0.69}, "C4": {"Vzz_1e21_V_per_m2": 2.56, "asymmetry": 0.81}, "Cl1": {"Vzz_1e21_V_per_m2": -5.03, "asymmetry": 0.21, "Vzz_axis": "along a", "isotope": "35Cl", "quadrupole_coupling_size_MHz": 9.94, "highest_NQR_line_MHz": 5.01}, "Cl2": {"Vzz_1e21_V_per_m2": -6.13, "asymmetry": 0.26, "Vzz_axis": "at 87° to the line to its nearest atom, an H", "isotope": "35Cl", "quadrupole_coupling_size_MHz": 12.1, "highest_NQR_line_MHz": 6.12}}}, "ground_state": {"method": "r²SCAN+rVV10", "program": "dft", "energy_above_hull_meV_per_atom": 133, "magnetic_order": "antiferromagnetic"}, "notes_on_the_results": {"notes": ["By Löwdin's projections, Cl1's p orbital along the axis of Vzz holds 1.95 electrons, and the two across it 1.87 each on average; Cl2's p orbital along the axis of Vzz holds 1.95 electrons, and the two across it 1.85 each on average. These counts move charge from anions to cations, so they compare only between sites with like neighbours, and to about 0.03 electron. In our tests an imbalance of under 0.2 electron followed the gradient poorly.", "Where the asymmetry is near 1, Vzz's sign and axis say little."]}, "run_times": {"this_property": ["r²SCAN+rVV10 single point with electric field gradients (34 atoms, 120 k-points, spin-polarised): 56 s on 16 vCPUs (AMD EPYC).", "r²SCAN+rVV10 single point (34 atoms, 120 k-points, spin-polarised): 62 s on 16 vCPUs (AMD EPYC).", "Together these used 31 vCPU-minutes."]}}